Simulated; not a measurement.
{"material": "amorphous SiO₂/largely crystalline HfO₂ with an oxide layer of 75% Pb and 25% Sr", "family": "dipole layers between amorphous silica and largely crystalline hafnia", "design": {"dopant": "Pb", "codopant": "Sr", "share": 25}, "added_cations_1e14_per_cm2": {"Pb": 5.44, "Sr": 1.81}, "method": "Learned potentials made this structure. NEP89 quenched the two films, and PET-MAD relaxed them, and then, with every mass set to 25 u, melted the middle of the stack at 5000 K, held it at 3200 K for 4.5 ps, cooled it to 1400 K in 9 ps and then to 100 K, and relaxed it. r²SCAN at 500 eV (PAW, Γ point, dipole correction) then relaxed it for up to 12 steps, towards 0.12 eV/Å. Atoms tagged 0 stayed where the potentials put them, and those tagged 2 moved as one body. The undoped stacks' and crystalline oxides' values were calculated beforehand in the DFT code, with the same PAW files. A threshold shift is the vacuum step of a blank, which is the same stack with a layer of HfO₂, less this stack's.", "check_against_measurements": "This method missed its check: for six elements, differences between mean shifts were 0.32 V off, where 0.25 was allowed and predicting no change gives 0.44. That supports a large change's direction, and not its size. The other quantities are unchecked. No measured shift was compared for Pb. Measured with Sr alone, in other stacks: the most negative of five caps of unknown dose (Kirsch et al., Applied Physics Letters, 2008), whose shifts were 0.25 to 0.6 V in size (Sivasubramani et al., VLSI Symposium 2007).", "limits": "There is no silicon channel, gate metal or fixed charge, and the layer was put at the interface by hand. The potentials have no explicit long-range electrostatics. PET-MAD's energies favour large dipoles more than r²SCAN's do, so it probably exaggerates differences between layers. The slab's free faces can set its gap. The melt's height is fixed by an assumed volume for each oxide, which the added thickness mostly repeats.", "note": "This is one small glass. Its step scatters from glass to glass by 0.6 to 1.2 V, depending on the layer, so only the mean of many is a prediction. A state's shares are as the DFT code divides it among the atoms, and another division would give other shares.", "zero_of_the_shifts": "The blank only adds HfO₂ to HfO₂, which should shift nothing, yet its vacuum step lies 0.26 ± 0.05 V from that of the stack with no layer, for an unknown cause. So the zero of these shifts is unsure by about that much, and those from the blank were mostly more negative than the measured ones.", "threshold_shift_of_all_cells_V": {"mean": -1.01, "standard_error": 0.082, "cells": 128, "mean_from_the_stack_with_no_layer": -0.745}, "r2SCAN": {"vacuum_step_hafnia_less_silica_eV": -1.023, "slab_gap_eV": 3.52, "highest_filled_state_shares": {"O": 0.69, "Si": 0.01, "Hf": 0.03, "Sr": 0.0, "Pb": 0.27}, "lowest_empty_state_shares": {"O": 0.38, "Si": 0.01, "Hf": 0.02, "Sr": 0.01, "Pb": 0.58}, "threshold_shift_V": -0.405, "largest_force_left_eV_per_angstrom": 0.842, "dopants": {"Pb": {"effective_coordination_number": 3.01, "oxygen_bond_angstrom": 2.273, "share_of_its_oxygens_on_Si": 0.38, "share_of_its_oxygens_on_Hf": 0.62}, "Sr": {"effective_coordination_number": 3.91, "oxygen_bond_angstrom": 2.483, "share_of_its_oxygens_on_Si": 0.71, "share_of_its_oxygens_on_Hf": 0.43}}, "Si_O_Si_bridges": 42, "oxygens_on_one_Si": 11, "O_O_bonds": 0}, "structure_from_the_learned_potentials": {"cell_angstrom": [10.5, 10.5, 29.0], "elements": "O Si Si Si O O O Si O O O Si Si O Si O Si Si Si O Si O O Si O O O Si Si O O O O O Si O O Si O O Si O O O O Si O O Si O O O O Si O Si O O O Si Si O O Si O O O O O O O O O O O O O O O Hf O O O Hf O O O Hf O O Hf O Hf O O O O Hf O O O Hf O O Hf O O Hf Hf Hf O O O Hf O Hf O O O O O Hf Hf Hf Hf O O O Hf Hf O O Hf O O O Hf Hf Hf O Hf O O O Sr O Pb O Pb Pb O Sr Pb Pb Pb O O O O O", "tags": "0011110000011011100100011010011000111010011111001101010011111000110111101221211111121212122121112112222112212112212122121212211112221222112122211111111111111111", "positions_angstrom": [[3.377, 3.662, 5.685], [4.443, 4.417, 6.669], [7.201, 6.643, 8.846], [3.315, 1.184, 13.211], [8.115, 6.141, 12.853], [3.327, 7.553, 12.124], [4.053, 10.207, 8.134], [3.452, 9.07, 7.131], [10.32, 10.194, 5.499], [0.429, 7.787, 6.782], [9.6, 4.135, 6.997], [10.435, 6.698, 16.459], [4.552, 10.387, 9.663], [0.727, 4.237, 5.041], [4.751, 3.801, 12.257], [3.424, 0.857, 10.268], [4.487, 8.739, 12.238], [1.226, 7.245, 8.13], [0.24, 4.218, 8.115], [1.248, 5.957, 12.222], [5.361, 7.169, 6.613], [0.87, 9.965, 7.954], [9.397, 2.346, 5.008], [9.542, 8.58, 9.837], [0.771, 1.172, 9.861], [4.699, 8.564, 6.227], [8.037, 2.167, 9.508], [9.644, 3.925, 5.41], [10.428, 0.563, 8.629], [4.794, 9.124, 10.653], [9.222, 10.137, 9.254], [4.219, 6.012, 6.546], [7.773, 5.666, 7.641], [6.551, 6.678, 5.621], [2.109, 1.711, 10.596], [4.797, 3.607, 10.651], [10.177, 3.703, 9.522], [0.819, 9.331, 6.454], [2.904, 1.096, 14.747], [2.749, 7.837, 7.969], [1.814, 3.294, 5.888], [8.366, 7.689, 9.205], [2.056, 1.636, 12.228], [10.41, 9.645, 18.348], [6.157, 4.543, 12.601], [2.788, 6.043, 11.8], [6.019, 4.172, 6.276], [0.948, 5.666, 8.227], [7.1, 1.198, 8.634], [7.124, 0.965, 7.144], [9.992, 1.498, 7.375], [9.476, 8.798, 11.431], [1.41, 1.772, 5.478], [3.591, 4.16, 9.704], [2.364, 9.515, 6.003], [7.235, 5.285, 6.131], [3.591, 4.874, 12.69], [2.319, 3.228, 10.092], [0.473, 7.897, 9.452], [9.034, 3.02, 10.45], [7.279, 5.391, 11.713], [4.112, 3.984, 8.194], [5.928, 7.349, 8.141], [10.37, 1.303, 5.794], [6.716, 6.057, 10.316], [9.552, 2.239, 11.748], [1.483, 3.366, 7.486], [5.99, 0.666, 9.662], [5.619, 8.271, 13.245], [8.336, 4.315, 11.11], [3.175, 5.651, 10.236], [8.346, 4.826, 5.015], [8.59, 1.546, 20.283], [3.374, 5.388, 22.175], [10.373, 0.136, 22.172], [8.561, 4.068, 20.075], [6.873, 7.915, 21.984], [5.085, 4.094, 19.905], [3.356, 6.798, 18.381], [3.374, 8.151, 19.848], [5.145, 6.782, 20.274], [1.64, 1.542, 20.384], [5.279, 0.283, 16.516], [10.374, 3.914, 23.56], [1.64, 9.307, 20.174], [8.622, 2.62, 23.932], [6.839, 1.667, 18.284], [1.623, 1.25, 22.454], [3.307, 1.553, 18.388], [5.122, 7.872, 23.94], [3.374, 3.912, 23.557], [5.048, 9.296, 20.061], [5.125, 1.249, 22.454], [3.281, 4.291, 18.088], [1.538, 6.763, 20.278], [10.471, 1.623, 18.407], [3.372, 2.661, 21.971], [8.632, 0.261, 18.664], [5.141, 1.548, 20.285], [1.627, 5.06, 23.991], [3.373, 0.134, 22.168], [8.623, 6.506, 22.471], [1.623, 2.62, 23.925], [5.043, 5.627, 16.324], [1.644, 5.517, 18.616], [8.624, 10.316, 23.988], [10.374, 5.39, 22.179], [6.852, 8.184, 19.851], [10.372, 9.169, 23.567], [1.623, 0.32, 18.815], [3.28, 9.581, 18.196], [5.123, 2.618, 23.926], [10.366, 2.665, 21.973], [8.536, 5.51, 18.53], [5.124, 5.059, 23.99], [10.373, 8.202, 19.866], [10.364, 7.916, 21.985], [8.621, 7.873, 23.946], [8.571, 0.388, 16.555], [6.872, 2.663, 21.972], [10.341, 4.481, 18.411], [8.623, 1.253, 22.457], [6.843, 2.99, 19.83], [5.126, 6.501, 22.468], [6.875, 3.912, 23.559], [8.68, 6.757, 20.202], [8.659, 9.278, 20.137], [8.98, 5.939, 16.365], [5.095, 0.263, 18.614], [3.374, 9.168, 23.563], [6.875, 5.388, 22.176], [1.625, 10.315, 23.985], [10.346, 3.0, 19.86], [5.122, 10.315, 23.986], [1.621, 7.873, 23.938], [8.625, 5.061, 23.992], [5.152, 5.604, 18.416], [3.39, 2.942, 19.828], [6.874, 9.167, 23.566], [1.674, 4.046, 20.064], [1.624, 6.502, 22.468], [6.874, 0.135, 22.172], [3.371, 7.913, 21.983], [6.883, 9.66, 18.45], [10.062, 4.56, 12.973], [0.011, 7.954, 15.441], [3.285, 4.423, 15.801], [6.843, 6.89, 18.274], [6.896, 1.726, 16.035], [0.611, 8.463, 13.059], [6.907, 4.357, 18.191], [6.782, 6.776, 14.934], [3.674, 9.636, 15.679], [0.061, 10.402, 15.821], [8.395, 0.217, 12.282], [10.47, 7.033, 18.12], [4.494, 2.365, 12.989], [3.798, 10.153, 12.814], [1.288, 5.744, 16.419], [9.851, 10.249, 13.767]]}, "structure_after_r2SCAN": {"cell_angstrom": [10.5, 10.5, 29.0], "elements": "O Si Si Si O O O Si O O O Si Si O Si O Si Si Si O Si O O Si O O O Si Si O O O O O Si O O Si O O Si O O O O Si O O Si O O O O Si O Si O O O Si Si O O Si O O O O O O O O O O O O O O O Hf O O O Hf O O O Hf O O Hf O Hf O O O O Hf O O O Hf O O Hf O O Hf Hf Hf O O O Hf O Hf O O O O O Hf Hf Hf Hf O O O Hf Hf O O Hf O O O Hf Hf Hf O Hf O O O Sr O Pb O Pb Pb O Sr Pb Pb Pb O O O O O", "tags": "0011110000011011100100011010011000111010011111001101010011111000110111101221211111121212122121112112222112212112212122121212211112221222112122211111111111111111", "positions_angstrom": [[3.377, 3.662, 5.685], [4.443, 4.417, 6.669], [7.219, 6.653, 8.823], [3.301, 1.344, 13.11], [7.856, 6.401, 12.878], [3.772, 7.685, 12.104], [4.053, 10.207, 8.134], [3.452, 9.07, 7.131], [10.32, 10.194, 5.499], [0.429, 7.787, 6.782], [9.6, 4.135, 6.997], [10.722, 7.346, 16.0], [4.582, 10.61, 9.582], [0.727, 4.237, 5.041], [4.903, 3.848, 12.163], [3.411, 1.035, 10.161], [4.698, 9.049, 12.154], [1.226, 7.245, 8.13], [0.24, 4.218, 8.115], [1.563, 6.297, 12.32], [5.361, 7.169, 6.613], [0.87, 9.965, 7.954], [9.397, 2.346, 5.008], [9.532, 8.551, 9.823], [0.792, 1.228, 9.814], [4.699, 8.564, 6.227], [7.725, 2.788, 9.658], [9.644, 3.925, 5.41], [10.428, 0.563, 8.629], [4.97, 9.412, 10.578], [9.276, 10.146, 9.333], [4.219, 6.012, 6.546], [7.773, 5.666, 7.641], [6.551, 6.678, 5.621], [2.089, 1.864, 10.519], [4.783, 3.64, 10.578], [10.154, 3.692, 9.495], [0.819, 9.331, 6.454], [2.839, 1.192, 14.622], [2.749, 7.837, 7.969], [1.814, 3.294, 5.888], [8.371, 7.731, 9.096], [2.039, 1.803, 12.15], [10.56, 10.325, 17.797], [6.414, 4.318, 12.406], [3.065, 6.25, 11.801], [6.019, 4.172, 6.276], [0.948, 5.666, 8.227], [6.932, 1.878, 8.624], [7.196, 1.739, 7.138], [9.992, 1.498, 7.375], [9.409, 8.628, 11.412], [1.41, 1.772, 5.478], [3.586, 4.272, 9.689], [2.364, 9.515, 6.003], [7.235, 5.285, 6.131], [3.907, 5.058, 12.616], [2.27, 3.398, 10.057], [0.48, 7.897, 9.446], [9.014, 3.252, 10.543], [7.376, 5.461, 11.721], [4.112, 3.984, 8.194], [5.928, 7.349, 8.141], [10.37, 1.303, 5.794], [6.811, 6.012, 10.279], [9.374, 2.168, 11.632], [1.483, 3.366, 7.486], [5.922, 1.002, 9.485], [5.938, 8.954, 13.161], [8.734, 4.669, 11.307], [3.274, 5.787, 10.219], [8.346, 4.826, 5.015], [8.736, 2.254, 19.739], [3.529, 6.098, 21.651], [10.528, 0.847, 21.648], [8.725, 4.774, 19.584], [7.028, 8.625, 21.461], [5.261, 4.783, 19.435], [3.518, 7.485, 17.887], [3.517, 8.851, 19.342], [5.328, 7.484, 19.745], [1.782, 2.239, 19.849], [5.402, 0.823, 16.028], [10.529, 4.624, 23.037], [1.782, 10.026, 19.651], [8.777, 3.33, 23.408], [6.931, 2.353, 17.756], [1.778, 1.96, 21.93], [3.471, 2.229, 17.877], [5.278, 8.582, 23.416], [3.529, 4.622, 23.033], [5.2, 9.987, 19.534], [5.28, 1.959, 21.931], [3.473, 4.968, 17.658], [1.698, 7.474, 19.768], [10.622, 2.315, 17.875], [3.527, 3.371, 21.447], [8.782, 0.958, 18.119], [5.294, 2.246, 19.776], [1.782, 5.77, 23.467], [3.528, 0.844, 21.645], [8.778, 7.216, 21.948], [1.778, 3.33, 23.401], [5.169, 6.27, 15.893], [1.835, 6.177, 18.159], [8.779, 11.026, 23.464], [10.529, 6.1, 21.655], [7.021, 8.872, 19.321], [10.527, 9.879, 23.043], [1.764, 1.023, 18.274], [3.406, 10.238, 17.695], [5.278, 3.329, 23.403], [10.521, 3.375, 21.45], [8.722, 6.178, 18.068], [5.279, 5.769, 23.466], [10.529, 8.921, 19.35], [10.519, 8.626, 21.462], [8.776, 8.583, 23.423], [8.665, 1.102, 16.051], [7.027, 3.373, 21.448], [10.511, 5.155, 17.911], [8.778, 1.963, 21.933], [7.004, 3.668, 19.312], [5.281, 7.211, 21.944], [7.03, 4.622, 23.036], [8.835, 7.463, 19.683], [8.822, 9.986, 19.614], [9.286, 6.578, 15.782], [5.253, 0.953, 18.102], [3.528, 9.878, 23.04], [7.03, 6.098, 21.653], [1.78, 11.025, 23.462], [10.507, 3.678, 19.345], [5.277, 11.025, 23.462], [1.776, 8.583, 23.415], [8.78, 5.771, 23.468], [5.314, 6.265, 17.956], [3.557, 3.613, 19.326], [7.029, 9.877, 23.042], [1.831, 4.733, 19.588], [1.779, 7.212, 21.945], [7.029, 0.845, 21.648], [3.526, 8.623, 21.459], [7.045, 10.338, 17.942], [10.101, 5.507, 13.287], [0.411, 8.569, 14.987], [3.477, 5.013, 15.35], [7.032, 7.582, 17.71], [6.93, 2.312, 15.47], [0.798, 8.989, 12.644], [7.087, 5.044, 17.693], [7.015, 7.539, 14.865], [3.896, 9.832, 15.434], [0.162, 11.084, 15.251], [8.192, 0.242, 12.003], [10.653, 7.702, 17.624], [4.516, 2.473, 12.94], [3.761, 10.341, 12.653], [1.523, 6.339, 15.98], [9.78, 10.42, 13.402]]}, "run_times": ["melt and quench of 2 cells with the learned potential PET-MAD, 64 runs (160 atoms): 2,044 to 4,398 s each on 4 vCPUs (AMD EPYC, Intel Xeon).", "r²SCAN relaxation, 128 runs (160 atoms): 132 to 1,260 s each on 16 vCPUs (AMD EPYC, Intel Xeon).", "HSE06 single point, 4 runs (160 atoms): 402 to 963 s each on 16 vCPUs (AMD EPYC, Intel Xeon)."]}